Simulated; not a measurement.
{"material": "amorphous Si₉₀Ba₁₀ oxide", "family": "silicate glasses and oxynitrides", "design": {"base": "Si", "second": "Ba", "second_percent": 10, "third": null, "third_percent": 0, "fourth": null, "fourth_percent": 0, "nitrogen": 0}, "nominal_atomic_percent": {"Ba": 3.45, "O": 65.52, "Si": 31.03}, "method": "One cell of this glass, which learned potentials quenched from the melt and DFT then relaxed. One cell's values scatter about the glass's. Springs kept the hot anions from pairing. So fast a quench leaves more disorder than a real glass has, and the composition may really crystallise or unmix. VASP then calculated the cells in r²SCAN+rVV10 at one k-point, without spin. A cell counts as relaxed if no force is over 0.15 eV/Å. A learned potential proposes how the ions follow a strain or a field, and directions in which it slides are pinned. That can leave one cell's modulus a fifth too high. The moduli are Voigt's averages, an upper bound. Neighbours are counted within 1.32 times the cation's usual distance to its three nearest anions, and their means are over the cations. The mean bond length averages each kind of bond's median. The formation energy is from the elements' crystals and molecules, whose runs had their own cutoff and k-meshes, with no correction. The electrons' responses are plain r²SCAN's. The spectrum is of independent electrons on a finer mesh, with the empty bands raised by HSE06's shift. Tauc's line is fitted where α is 30,000 to 200,000 per cm, and no gap is given where it ends well below the cells' lowest transitions. The index is at 633 nm, from ε∞ in a finite field, with that spectrum's dispersion.", "check_against_measurements": {"summary": "Against measurements on dense films and bulk glasses of oxides and oxynitrides, this method's mean error, and its root-mean-square error in a change, were: density 1% low and 5% (45 cases); Young's modulus 18% low and 21% (29 cases); index 1% high and 3% (34 cases); dielectric constant κ 3% low and 37% (76 cases); Tauc gap 13% low and 23% (31 cases, and 1 with no value). Over amorphous materials of all sorts, they were 1% high and 2% for 50 bond lengths, and 1% high and 13% for 53 coordination numbers. No formation energy or thermal conductivity was compared.", "properties": {"density": {"bar": "met", "least_change_taken_as_resolved": "12%"}, "Young's modulus": {"bar": "missed, with an error in a change of 21% (23% among films), against a bar of 11% and 64% for predicting no change", "least_change_taken_as_resolved": "26%"}, "refractive index": {"bar": "missed, with an error in a change of 4.1% among films, against a bar of 3.5% and 19% for predicting no change", "least_change_taken_as_resolved": "7%"}, "dielectric constant κ": {"bar": "missed, with an error in a change of 37% (45% among films), against a bar of 15% and 90% for predicting no change", "least_change_taken_as_resolved": "57%"}, "Tauc gap": {"bar": "missed, with an error in a change of 23%, against a bar of 9% and 39% for predicting no change", "least_change_taken_as_resolved": "26%"}, "mean bond length": {"bar": "missed, with an error in a change of 2.7% among films, against a bar of 2% and 22% for predicting no change", "least_change_taken_as_resolved": "4%"}, "mean coordination number": {"bar": "missed, with an error in a change of 13% (15% among films), against a bar of 10% and 69% for predicting no change", "least_change_taken_as_resolved": "17%"}}}, "atoms_in_the_cell": {"Ba": 4, "O": 66, "Si": 31}, "density_g_per_cm3": 2.768, "youngs_modulus_gpa": 45.769, "mean_coordination": 4.4, "mean_bond_length_angstrom": 1.872, "formation_energy_ev_per_atom": -3.015, "bulk_modulus_gpa": 26.574, "shear_modulus_gpa": 18.867, "failures": [], "structure_from_the_learned_potential": {"cubic_cell_side_angstrom": 11.487, "positions_angstrom": {"Ba": [[0.543, 3.779, 5.414], [2.138, 10.41, 5.664], [7.159, 4.825, 10.862], [1.066, 9.862, 10.613]], "O": [[0.329, 6.944, 5.29], [4.364, 5.23, 10.159], [6.86, 4.146, 4.434], [2.875, 6.173, 0.605], [3.379, 7.715, 10.039], [5.376, 7.041, 0.293], [9.794, 8.124, 1.168], [1.96, 1.497, 0.303], [9.919, 0.874, 6.889], [2.183, 5.828, 3.865], [6.362, 11.279, 10.331], [4.65, 4.923, 3.154], [2.079, 8.518, 4.023], [8.346, 4.266, 6.655], [5.658, 4.422, 6.768], [8.419, 8.734, 7.915], [6.642, 7.325, 6.441], [5.972, 10.903, 4.058], [7.896, 10.908, 2.147], [10.15, 3.353, 11.212], [2.234, 9.286, 8.254], [10.531, 3.275, 2.436], [7.96, 1.139, 11.435], [6.86, 2.176, 6.23], [4.211, 7.487, 7.578], [7.518, 9.663, 5.695], [4.885, 9.528, 11.427], [3.258, 1.027, 2.551], [4.92, 9.144, 5.684], [10.486, 5.533, 6.878], [6.102, 9.018, 2.134], [3.393, 4.151, 5.354], [6.101, 1.617, 8.767], [8.576, 5.732, 8.915], [0.422, 6.905, 0.099], [10.938, 7.965, 7.654], [8.299, 0.128, 8.824], [0.784, 1.368, 2.717], [7.466, 8.477, 11.41], [9.929, 0.875, 1.686], [0.838, 1.441, 5.948], [10.258, 3.694, 8.526], [10.547, 10.336, 8.572], [10.529, 1.298, 9.493], [4.747, 9.7, 8.892], [5.49, 0.113, 1.659], [1.595, 10.633, 1.368], [10.241, 1.551, 4.363], [3.207, 4.433, 7.869], [9.203, 7.554, 5.707], [9.972, 5.524, 1.21], [8.176, 2.6, 9.598], [5.661, 11.417, 6.651], [3.18, 2.809, 9.855], [11.187, 10.608, 5.286], [5.485, 2.458, 2.97], [9.358, 10.422, 0.045], [4.422, 6.6, 5.138], [0.813, 4.43, 0.866], [1.766, 5.091, 9.997], [4.511, 2.17, 0.496], [4.32, 2.173, 6.93], [6.863, 4.416, 1.748], [9.838, 8.373, 10.085], [3.694, 0.191, 10.335], [0.152, 6.993, 2.725]], "Si": [[9.795, 2.734, 9.743], [10.7, 1.683, 2.824], [1.244, 7.222, 3.936], [3.687, 5.424, 4.324], [4.013, 6.6, 11.02], [4.17, 3.774, 6.737], [5.056, 7.601, 6.208], [4.702, 1.482, 1.978], [3.126, 4.364, 9.471], [5.784, 1.45, 7.198], [10.957, 0.64, 5.613], [7.951, 8.288, 6.428], [1.869, 0.64, 1.745], [6.98, 3.779, 5.995], [6.369, 10.588, 2.533], [8.713, 0.142, 0.944], [10.712, 4.08, 1.053], [3.344, 1.662, 10.973], [7.35, 1.045, 9.806], [6.038, 4.018, 3.011], [9.307, 4.862, 7.842], [4.947, 10.614, 10.213], [3.585, 8.575, 8.62], [9.899, 8.836, 8.528], [9.043, 8.849, 11.419], [10.823, 6.913, 1.36], [9.824, 0.306, 8.376], [1.457, 5.642, 0.016], [5.978, 8.544, 0.589], [10.62, 7.058, 6.343], [6.052, 10.314, 5.548]]}}, "structure_relaxed_by_dft": {"cubic_cell_side_angstrom": 11.41, "positions_angstrom": {"Ba": [[0.618, 3.712, 5.207], [2.128, 10.298, 5.67], [7.187, 4.896, 10.725], [1.094, 9.81, 10.632]], "O": [[0.447, 7.004, 5.268], [4.327, 5.118, 10.095], [6.853, 4.11, 4.385], [2.843, 6.033, 0.646], [3.339, 7.587, 10.0], [5.326, 6.922, 0.344], [9.785, 8.196, 1.205], [1.917, 1.479, 0.25], [9.894, 0.875, 6.878], [2.218, 5.8, 3.79], [6.319, 11.172, 10.238], [4.679, 4.875, 3.042], [2.207, 8.494, 3.924], [8.35, 4.225, 6.588], [5.651, 4.39, 6.727], [8.393, 8.703, 7.867], [6.63, 7.248, 6.443], [5.862, 10.845, 4.075], [7.732, 10.892, 2.138], [9.996, 3.403, 11.152], [2.199, 9.178, 8.223], [10.267, 3.314, 2.466], [7.788, 1.223, 11.383], [6.838, 2.144, 6.2], [4.155, 7.338, 7.528], [7.476, 9.573, 5.627], [4.855, 9.41, 11.36], [3.169, 1.218, 2.555], [4.882, 9.057, 5.709], [10.527, 5.463, 6.742], [6.023, 8.918, 2.179], [3.426, 4.108, 5.248], [6.013, 1.646, 8.739], [8.638, 5.775, 8.773], [0.424, 6.866, 0.097], [10.908, 7.877, 7.646], [8.239, 0.151, 8.773], [0.704, 1.557, 2.654], [7.415, 8.35, 11.387], [9.802, 0.887, 1.66], [0.859, 1.386, 5.833], [10.256, 3.676, 8.468], [10.512, 10.266, 8.566], [10.467, 1.297, 9.494], [4.732, 9.534, 8.827], [5.274, 0.043, 1.671], [1.518, 10.641, 1.49], [10.112, 1.496, 4.345], [3.168, 4.417, 7.774], [9.196, 7.494, 5.677], [9.846, 5.588, 1.223], [8.122, 2.611, 9.491], [5.638, 11.314, 6.675], [3.138, 2.716, 9.687], [11.077, 10.469, 5.286], [5.542, 2.423, 2.882], [9.17, 10.412, 0.005], [4.47, 6.532, 5.057], [0.725, 4.397, 0.936], [1.718, 4.986, 9.951], [4.472, 2.14, 0.435], [4.283, 2.153, 6.849], [6.945, 4.392, 1.693], [9.775, 8.31, 10.058], [3.646, 0.114, 10.242], [0.187, 6.991, 2.72]], "Si": [[9.733, 2.744, 9.68], [10.521, 1.722, 2.808], [1.325, 7.223, 3.884], [3.727, 5.381, 4.22], [3.973, 6.471, 10.981], [4.155, 3.757, 6.662], [5.044, 7.502, 6.187], [4.641, 1.503, 1.941], [3.078, 4.289, 9.377], [5.739, 1.442, 7.164], [10.873, 0.595, 5.573], [7.934, 8.219, 6.39], [1.801, 0.75, 1.759], [6.974, 3.745, 5.944], [6.224, 10.506, 2.547], [8.551, 0.196, 0.936], [10.527, 4.113, 1.089], [3.307, 1.607, 10.841], [7.269, 1.068, 9.741], [6.086, 3.987, 2.933], [9.344, 4.838, 7.734], [4.921, 10.478, 10.129], [3.541, 8.433, 8.575], [9.866, 8.762, 8.501], [8.966, 8.822, 11.366], [10.76, 6.936, 1.37], [9.778, 0.305, 8.363], [1.412, 5.558, 0.042], [5.92, 8.424, 0.637], [10.634, 7.022, 6.292], [6.006, 10.229, 5.549]]}}, "run_times": ["melt and quench on the learned potential PET-MAD-S 1.6 (with VASP's single points, to correct its pressure), 6 runs (99 to 101 atoms): 3,433 to 7,844 s each on 4 vCPUs (AMD EPYC, Intel Xeon).", "r²SCAN+rVV10 relaxation in VASP, 6 runs (99 to 101 atoms): 380 to 990 s each on 16 vCPUs (AMD EPYC).", "r²SCAN response to a field in VASP, 4 runs (99 to 101 atoms): 1,263 to 1,855 s each on 16 vCPUs (AMD EPYC).", "r²SCAN+rVV10 force constants in VASP, 4 runs (99 to 101 atoms): 427 to 1,060 s each on 16 vCPUs (AMD EPYC).", "r²SCAN+rVV10 elastic constants in VASP, 6 runs (99 to 101 atoms): 826 to 1,440 s each on 16 vCPUs (AMD EPYC, Intel Xeon).", "HSE06 levels in VASP, 4 runs (99 to 101 atoms): 199 to 246 s each on 16 vCPUs (AMD EPYC).", "r²SCAN optical spectrum in VASP, 4 runs (99 to 101 atoms): 465 to 802 s each on 16 vCPUs (AMD EPYC).", "r²SCAN response to a field in VASP (again, by damped steps, as the Born charges had missed their sum rule) (101 atoms): 4,100 s on 16 vCPUs (AMD EPYC)."]}